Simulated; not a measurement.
{"formula": "Hf(SeO4)2", "space_group": "P-3m1", "property": "orbital make-up of the electronic states", "method": {"name": "r²SCAN+rVV10, with Löwdin's projections of the states", "program": "our DFT code", "known_error": "In our tests on 61 crystals, our DFT code and VASP agreed within 0.05 eV on a centre and 1 point on a share nine times in ten, but another choice of orbitals often changes a share by 10 to 60% of itself, and typically moves a centre by 0.1 eV, or by 0.3 for an early metal's d and 0.7 for a metal's p."}, "notes": ["Our DFT code projects the states on free atoms' orbitals, made orthogonal by Löwdin's method, and our own script averages over energy, so counts and shares are approximate.", "A shell's centre is the mean energy of the middle 80% of its filled states, over all its element's atoms, and its marks are the means around their 10% and 90% points. Its count includes its share of the bonds, so a formally empty shell has one too.", "What a shell has below the lowest energy that is counted, as in the 2s bands of N, O and F, is left out, so its count can be short.", "Energies are from the valence-band top, and states are counted down to −12 eV. A shell may have gaps between its marks, so its centre is a mean and needn't be a level. Weight in a distant band can pull a mark far out, and the centre too.", "The shares of the highest filled and the lowest empty state are means over any states that are degenerate with them. Those within 0.3 eV can differ, since a flatter band nearby can outweigh that state.", "These states are calculated without spin–orbit coupling, which would split Hf 5d and Se 4p.", "The remaining notes are on the crystal's structure and ground state.", "The gap in r²SCAN+rVV10 is typically 20 to 30% too narrow, by our tests."], "caution": "Some of these results are doubtful; see the notes after them.", "values": {"filled_shells": {"Hf 5d": {"electrons_per_atom": 1.7, "centre_eV": -3.88, "lower_mark_eV": -8.5, "upper_mark_eV": -1.4}, "Se 4p": {"electrons_per_atom": 1.4, "centre_eV": -5.45, "lower_mark_eV": -6.8, "upper_mark_eV": -2.4}, "O 2p": {"electrons_per_atom": 4.9, "centre_eV": -2.2, "lower_mark_eV": -6.4, "upper_mark_eV": -0.2}}, "shares_within_0.3_eV_of_the_valence_band_top_percent": {"O 2p": 98, "Se 4p": 1, "the rest": 1}, "shares_within_0.3_eV_of_the_conduction_band_bottom_percent": {"O 2p": 28, "Hf 5d": 18, "Se 4p": 2, "the rest": 52}, "shares_of_the_highest_filled_state_percent": {"O 2p": 99, "the rest": 1}, "shares_of_the_lowest_empty_state_percent": {"O 2p": 24, "Hf 5d": 11, "Se 4p": 2, "the rest": 63}}, "structure": {"cell": {"a": 5.508, "c": 6.041}, "sites": [["Hf", "1a", 0, 0, 0], ["Se", "2d", "1/3", "2/3", 0.3022], ["O", "2d", "1/3", "2/3", 0.5655], ["O", "6i", 0.1741, 0.8259, 0.1965]], "relaxed_in": "r²SCAN+rVV10", "starting_structure": "a calculated one from the Alexandria database"}, "ground_state": {"method": "r²SCAN+rVV10", "program": "our DFT code", "energy_above_hull_meV_per_atom": 31, "magnetic_order": "none"}, "notes_on_the_results": {"notes": ["The rest of the states lies in shells that aren't named, such as most elements' outer s, or in no orbital, as between the atoms. At the conduction-band bottom it is so large that the named shells are a poor description. Most metals' empty p shells aren't projected on, so their neighbours' counts and shares take in part of that weight."]}, "run_times": {"this_property": ["Our DFT code, r²SCAN+rVV10 single point with density of states (11 atoms, 144 k-points, 1,296-point k-mesh for the density of states): 15 s on 16 vCPUs (AMD EPYC)."]}}